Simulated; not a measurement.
{"formula": "KCe2PaO6(O2)", "space_group": "P2/m", "property": "effective masses", "method": {"name": "r²SCAN without spin–orbit coupling or phonons, as the bare bands' conductivity masses, averaged over each edge's carriers at 300 K", "program": "The DFT code and BoltzTraP2 26.3.1"}, "notes": ["A carrier's mass is the harmonic mean over directions.", "The distance to the next band is the least at one k-point, among the states within 0.1 eV of the edge.", "A density-of-states mass gives the effective density of states at 300 K, and can lie under the conductivity mass where a band isn't parabolic.", "In reality an actinide's 5f bands are much changed by spin–orbit coupling and by correlation, which are left out, so the figures for any edge that is made of them are only a rough guide.", "Coordinates of k are in the reciprocal axes of the conventional cell.", "The remaining notes are on the crystal's structure and ground state.", "Few compounds of Pa have been made, so a missing competing phase is likelier than usual.", "Where empty 5f levels set the gap, that in r²SCAN can be far narrower than a hybrid functional's, and we haven't tested it against measurement.", "With spin–orbit coupling a gap in r²SCAN is usually too narrow, so it needn't be nearer the real one than the gap without."], "caution": "Some of these results are doubtful; see the notes after them.", "structure": {"cell": {"a": 3.774, "b": 8.382, "c": 5.446, "beta": 91.34}, "sites": [["K", "1a", 0, 0, 0], ["Ce", "2l", 0.5, 0.2728, 0.5], ["Pa", "1b", 0, 0.5, 0], ["O", "2m", 0.4298, 0, 0.6231], ["O", "2n", 0.4936, 0.5, 0.7591], ["O", "4o", 0.0087, 0.2843, 0.2528]], "relaxed_in": "r²SCAN", "starting_structure": "a calculated one from the Alexandria database"}, "values": {"electron_mass_mₑ": 17, "electron_masses_by_direction_mₑ": {"along b": 9.2, "normal to the bc plane": 27, "along c": 32}, "electron_density_of_states_mass_mₑ": 18, "effective_density_of_conduction_states_at_300_K_per_cm3": 1.9e+21, "conduction_bottom_at": "zone-boundary point k = (0.5, 0.5, −0.5)", "distance_to_the_next_conduction_band_eV": 0.0, "hole_mass_mₑ": 9.4, "hole_masses_by_direction_mₑ": {"at 25° from [101]": 5.1, "at 5° from [10−1]": 14, "along b": 20}, "hole_density_of_states_mass_mₑ": 7.2, "effective_density_of_valence_states_at_300_K_per_cm3": 4.8e+20, "valence_top_at": "zone-boundary point k = (0.5, 0, 0)", "distance_to_the_next_valence_band_eV": 0.69}, "ground_state": {"method": "r²SCAN", "program": "dft", "energy_above_hull_meV_per_atom": 74, "magnetic_order": "none"}, "notes_on_the_results": {"notes": ["The gap of these bands, 1.44 eV, is well under HSE06's with spin–orbit coupling, 2.78, so their edges may be other states than the real ones, or have other shapes.", "The conduction band may be cerium's 4f, which r²SCAN misplaces."], "on_the_method": {"known_error": "We have no test on bands as narrow as its electrons' and holes', whose masses depend strongly on the functional, and whose real carriers often hop as small polarons."}}, "run_times": {"this_property": ["r²SCAN single point with band energies, 4 runs (12 atoms, 60 k-points): from 9 s (bands at 103 k-points) to 14 s (bands at 320 k-points) on 16 vCPUs, summing to 47 s.", "BoltzTraP2, band interpolation and Boltzmann transport (12 atoms, 13 bands, 354 irreducible k-points): 6 s on 4 vCPUs (Intel Xeon).", "Together these used 13 vCPU-minutes."]}}